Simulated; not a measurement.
{"series": "Guests making the same hops into vacancies of amorphous W₃₆Si₁₄N₅₀, in which only the guest changes", "guest": "Y", "host": "amorphous W₃₆Si₁₄N₅₀", "what": "One Y atom on a site of W, hopping into a vacancy of that site's element beside it. A real glass needn't diffuse by vacancies, which can close up, above all when it's warm.", "method": "Plane-wave PAW DFT in our DFT code, in neutral cells at the host's own lattice, with a Gaussian smearing of 0.1 eV and no vibrational terms. r²SCAN relaxed the atoms to about 0.025 eV/Å, and ran climbing-image elastic bands to 0.06, at the one k-point (¼, ¼, ¼) and without the program's default test that a top has only one unstable direction. Its energies are single points with a search for lower electronic states, on a shifted 2×2×2 mesh, with a smooth cutoff centred on 510 eV, and are extrapolated to no smearing. PBEsol and RPBE have the same structures, scaled to the host's volume in that functional, with no relaxation or search of their own, so a very low barrier can come out negative. They start from r²SCAN's state, or for a foreign guest from V to Ni afresh, with a moment on it.", "search": "The learned potential PET-MAD-S 1.6 tried 24 random vacancies, each with up to three of its nearest like atoms. 24 stayed open at both ends of a hop with a barrier, and each took its easiest such hop. r²SCAN ran 12 of them for the host's own atom, and these are among those that it confirmed. So they aren't a fair sample of all its sites, and probably favour that atom over a guest. A guest starts from that atom's band. The potential also relaxed three bowed paths for it, and r²SCAN ran the lowest that went another way, if that was about as low. Other neighbours' hops, and the vacancy's way back round the guest, weren't tried.", "definitions": "The substitution energy is that of exchanging a host atom for the guest, with both elements as reservoirs. It and the binding count from any lower state to which the host relaxed once its atom was put back (host_settled_by_eV). A vacancy's formation energy is against its own element too. The binding is positive where the guest makes the vacancy cheaper to form. The barrier is the path's top over its start. The activation over the host's own atom is the guest's barrier, less that atom's on the same hop and less the binding. An element's reference is its crystal, relaxed in each functional: hexagonal close-packed Y (μB an atom: 0.7 in r²SCAN, though the real metal is no magnet); body-centred cubic W. A rate is (kT/h) exp(−barrier/kT), with that prefactor assumed, for a guest that is already at the start. It ignores the hop back, and so is no rate of diffusion. Neighbours lie within 0.45 Å of the sum of the two covalent radii. Charges and volumes are Bader's, and are null where the program warned of unstable basins at or beside the guest, and for Be, whose charges proved erratic. Moments are Hirshfeld's, and in a host that is otherwise no magnet a small one on the cell alone may be an artefact. atoms_near lists those within 3.6 Å of the guest, by their x, y and z from it in Å. band is at the one k-point, and gives each image's distance of the guest from its start in Å, and its energy in eV. Of the other bands, an unfinished one was usually stopped as too high, so its top is no saddle, and one to no well ends under 0.05 eV below its top. band's_warnings are the program's own codes. estimated_change_at_a_relaxed_volume_eV comes from the pressures and the bulk modulus, and isn't included in any value.", "lab_check": "This sort of host hasn't been checked. In metallic glasses, changes between guests in the main method's mean activation over the host's own atom missed those in measured activation energies of diffusion by 105% of their size.", "known_errors": "Sites differ, and one guest's barriers in one host scatter by a median 60% of their mean. A missed path leaves a barrier too high. Twice as many bowed paths from another seed moved 48 barriers by a mean of 0.000 eV (0.0% of their mean size). Going from the one k-point to the mesh moved 1309 barriers of voids and vacancies by a mean of 0.05 eV (5% of their mean size), and a 3×3×3 mesh then moved 16 voids' barriers by a mean of 0.02 eV (1% of their mean size). VASP's r²SCAN, on the same structures, differed from 23 barriers by a mean of 0.005 eV (0.5% of their mean size). The test of a top's order left 13 voids' barriers unchanged, 12 of them in metallic glasses. Three more, in trial cells of nitrides, gave no comparison, as the repeat found a lower start. No larger cell was tried.", "the_host": {"cells": "3 periodic cells with no surface, chosen from four or five for a low energy and no strong Bragg peak, though so small a cell can be partly ordered or demixed. Learned potentials quenched them from the melt (NEP89, under 1 GPa, at about 100 K/ps; PET-MAD-S 1.6 at about 200 K/ps), with springs to keep hot anions from pairing. The learned PET-MAD-S 1.6 annealed each briefly and kept whichever of 410 or more local disturbances, swaps of unlike atoms among them, lowered it, and r²SCAN relaxed it to about zero stress. Such a glass can still settle further, and a deposited film can be more porous, less pure or crystalline.", "atoms_in_a_cell": {"N": 56, "Si": 16, "W": 40}, "in_r²SCAN_without_spin": {"density_g_cm3": 10.64, "one_cell's_rough_bulk_modulus_GPa": 210, "states_at_the_Fermi_level_per_eV_and_atom": 0.23}}, "over_the_hops": {"on_W_sites": {"substitution_energy_eV": {"count": 4, "mean": {"r²SCAN": -2.17, "PBEsol": -2.0, "RPBE": -1.92}, "r²SCAN's_range": [-3.61, -1.22], "r²SCAN's_standard_error": 0.56, "methods'_agreement_beyond_0.05_eV": {"on_each_member's_sign": {"agree": 4, "disagree": 0}, "on_each_pair's_order": {"agree": 6, "disagree": 0}}}, "barrier_eV": {"count": 3, "mean": {"r²SCAN": 1.11, "PBEsol": 1.16, "RPBE": 1.01}, "r²SCAN's_range": [0.17, 2.08], "r²SCAN's_standard_error": 0.55, "methods'_agreement_beyond_0.05_eV": {"on_each_member's_sign": {"agree": 3, "disagree": 0}, "on_each_pair's_order": {"agree": 3, "disagree": 0}}}, "activation_over_the_host's_own_atom_eV": {"count": 1, "mean": {"r²SCAN": -0.74, "PBEsol": -0.84, "RPBE": -0.65}, "methods'_agreement_beyond_0.05_eV": {"on_each_member's_sign": {"agree": 1, "disagree": 0}}}}}, "hops": [{"hop": 1, "cell": 1, "between_sites_of": "W", "no_barrier": "From both sites the guest relaxed to within 1 Å of one place, so it makes no hop between them.", "left_the_site": "With no vacancy beside it, the guest slid 1.5 Å off the site.", "no_binding": "The guest's places with and without the vacancy are 3.5 Å apart, so the difference between two sites would count as binding.", "doubts": ["At the start, the guest lies over 1 Å from its place in the hop of the host's own atom."], "substitution_energy_eV": {"r²SCAN": -3.61, "PBEsol": -3.46, "RPBE": -3.2}, "in_r²SCAN": {"with_no_vacancy": {"distance_from_the_site_Å": 1.5, "neighbours": {"N": {"count": 5, "shortest_Å": 2.25, "mean_Å": 2.45}, "Si": {"count": 3, "shortest_Å": 2.83, "mean_Å": 3.02}, "W": {"count": 8, "shortest_Å": 3.08, "mean_Å": 3.31}}, "charge_e": 1.88, "volume_Å³": 13.4, "moment_μB": 0.0, "cell's_moment_μB": 0.4}, "at_the_start": {"neighbours": {"N": {"count": 5, "shortest_Å": 2.3, "mean_Å": 2.49}, "Si": {"count": 5, "shortest_Å": 2.75, "mean_Å": 3.17}, "W": {"count": 6, "shortest_Å": 3.14, "mean_Å": 3.41}}, "charge_e": 1.92, "volume_Å³": 13.9, "moment_μB": 0.0, "atoms_near": "N 1.37 1.34 1.27; N -1.74 0.54 -1.47; N 1.78 0.46 -1.49; N -1.49 1.15 1.46; Si 1.13 0.22 2.49; N -2.87 -0.99 0.24; W -0.91 -1.38 -2.67; Si 3.11 -0.26 -0.59; Si 1.26 -2.28 -1.83; W -1.46 -0.36 2.83; W -3.04 1.04 0.22; Si -1.13 1.56 -2.70; W -1.88 -2.60 0.87; Si 1.83 2.06 -2.04; N 0.16 2.60 -2.25"}}}, {"hop": 2, "cell": 1, "between_sites_of": "W", "barrier_eV": {"r²SCAN": 2.08, "PBEsol": 1.96, "RPBE": 1.79}, "end_over_start_eV": {"r²SCAN": 1.22, "PBEsol": 1.13, "RPBE": 0.88}, "substitution_energy_eV": {"r²SCAN": -2.47, "PBEsol": -2.12, "RPBE": -2.24}, "activation_over_the_host's_own_atom_eV": {"r²SCAN": -0.74, "PBEsol": -0.84, "RPBE": -0.65}, "log10_of_the_hop's_rate_per_s": {"100 °C": {"r²SCAN": -15.2, "PBEsol": -13.5, "RPBE": -11.3, "spread": 3.9}, "400 °C": {"r²SCAN": -2.4, "PBEsol": -1.5, "RPBE": -0.2, "spread": 2.2}}, "in_r²SCAN": {"with_no_vacancy": {"distance_from_the_site_Å": 0.2, "neighbours": {"N": {"count": 6, "shortest_Å": 2.21, "mean_Å": 2.48}, "Si": {"count": 3, "shortest_Å": 2.91, "mean_Å": 3.23}, "W": {"count": 11, "shortest_Å": 2.96, "mean_Å": 3.44}}, "charge_e": 1.89, "volume_Å³": 12.7, "moment_μB": 0.0, "cell's_moment_μB": 0.7}, "at_the_start": {"neighbours": {"N": {"count": 6, "shortest_Å": 2.2, "mean_Å": 2.39}, "Si": {"count": 3, "shortest_Å": 3.06, "mean_Å": 3.29}, "W": {"count": 9, "shortest_Å": 3.07, "mean_Å": 3.42}}, "charge_e": 2.01, "volume_Å³": 12.5, "moment_μB": 0.0, "atoms_near": "N -2.05 0.56 -0.56; N -0.08 -2.25 -0.25; N 0.32 1.59 -1.62; N 1.92 1.15 0.69; N -1.30 0.18 2.04; N 1.67 -1.40 1.72; Si 2.90 0.65 -0.72; W 0.43 -0.37 3.02; N -1.30 -0.60 -2.72; W -0.18 -2.19 -2.16; W -1.47 1.45 -2.58; Si 2.86 -0.06 1.77; W -3.01 1.04 1.08; W 0.34 -3.04 1.41; Si 1.70 2.83 1.02; W 1.68 0.73 -2.94; W -2.98 -1.00 -1.67"}, "at_the_top": {"neighbours": {"N": {"count": 7, "shortest_Å": 2.13, "mean_Å": 2.59}, "W": {"count": 10, "shortest_Å": 2.95, "mean_Å": 3.41}}, "charge_e": 1.93, "volume_Å³": 13.1, "moment_μB": 0.0, "atoms_near": "N -1.29 1.45 -0.88; N 1.17 -1.73 -0.73; N -0.26 1.12 1.99; N -1.95 -1.48 -0.86; N 2.27 1.76 0.17; W 1.84 0.45 2.25; N -0.80 -2.38 1.57; N -0.31 0.04 -3.00; W 1.45 -2.35 1.23; W -2.22 2.01 0.72; W 0.88 -1.51 -2.56; W -2.22 -0.11 -2.17; N 3.04 -1.03 1.25"}, "moving_most_across_the_top": "the guest", "at_the_end": {"neighbours": {"N": {"count": 5, "shortest_Å": 2.27, "mean_Å": 2.3}, "W": {"count": 9, "shortest_Å": 2.96, "mean_Å": 3.2}}, "charge_e": 1.87, "volume_Å³": 12.6, "moment_μB": 0.0}, "jump_Å": 2.17, "neighbours_left_behind": 10, "other_atoms_that_moved_over_1_Å": [], "band": [[0.0, 0.0], [0.1, 0.11], [0.1, 0.36], [0.1, 0.8], [0.3, 1.07], [0.8, 1.65], [1.3, 1.97], [1.8, 1.62], [2.1, 1.3], [2.2, 1.28], [2.2, 1.16]], "moved_with_spin": false, "rise_in_the_cell's_pressure_from_start_to_top_GPa": -0.05, "estimated_change_at_a_relaxed_volume_eV": {"barrier": 0.0}}}, {"hop": 3, "cell": 2, "between_sites_of": "W", "no_binding": "Beside the vacancy the guest led to an arrangement that is lower for the host's own atom too, and that gain would count as binding.", "barrier_eV": {"r²SCAN": 1.07, "PBEsol": 1.23, "RPBE": 1.13}, "end_over_start_eV": {"r²SCAN": -1.4, "PBEsol": -0.89, "RPBE": -1.31}, "substitution_energy_eV": {"r²SCAN": -1.22, "PBEsol": -1.13, "RPBE": -1.03}, "log10_of_the_hop's_rate_per_s": {"100 °C": {"r²SCAN": -1.5, "PBEsol": -3.7, "RPBE": -2.4, "spread": 2.2}, "400 °C": {"r²SCAN": 5.1, "PBEsol": 3.9, "RPBE": 4.7, "spread": 1.2}}, "host_settled_by_eV": {"r²SCAN": 0.23}, "in_r²SCAN": {"with_no_vacancy": {"distance_from_the_site_Å": 0.3, "neighbours": {"N": {"count": 4, "shortest_Å": 2.15, "mean_Å": 2.35}, "Si": {"count": 3, "shortest_Å": 2.7, "mean_Å": 2.87}, "W": {"count": 9, "shortest_Å": 2.9, "mean_Å": 3.37}}, "charge_e": null, "moment_μB": 0.0}, "at_the_start": {"neighbours": {"N": {"count": 4, "shortest_Å": 2.12, "mean_Å": 2.37}, "Si": {"count": 3, "shortest_Å": 2.68, "mean_Å": 2.9}, "W": {"count": 8, "shortest_Å": 2.92, "mean_Å": 3.38}}, "charge_e": null, "moment_μB": 0.0, "atoms_near": "N 1.24 -1.37 1.04; N -0.29 -1.69 -1.54; N -0.02 0.85 -2.21; Si -1.55 2.08 0.66; N 1.18 1.33 2.02; Si 0.56 -0.74 -2.66; W -2.72 -0.40 0.99; W 0.06 2.69 -1.45; W 2.58 -1.67 -0.42; W 1.72 2.60 0.64; Si -1.95 -1.90 -1.68; N -2.42 -2.15 0.05; W 2.71 -0.08 1.86; N 2.31 -0.85 -2.36; N 2.09 2.42 -1.42"}, "at_the_top": {"neighbours": {"N": {"count": 3, "shortest_Å": 2.09, "mean_Å": 2.34}, "Si": {"count": 1, "shortest_Å": 2.7, "mean_Å": 2.7}, "W": {"count": 9, "shortest_Å": 2.77, "mean_Å": 3.45}}, "charge_e": 1.82, "volume_Å³": 14.6, "moment_μB": 0.0, "atoms_near": "N 1.47 -1.49 -0.08; N 1.31 1.53 0.99; N -0.18 -1.27 -2.35; Si -1.53 2.14 -0.59; W -2.75 -0.25 -0.24; W 2.84 0.04 0.75; N -1.07 -0.72 2.95; N -2.36 -2.00 -1.06; W 1.85 2.76 -0.40; W 2.57 -1.60 -1.65; N 2.25 -1.03 2.41; W 1.92 -2.72 1.28"}, "moving_most_across_the_top": "the guest", "at_the_end": {"neighbours": {"N": {"count": 5, "shortest_Å": 2.19, "mean_Å": 2.35}, "Si": {"count": 2, "shortest_Å": 3.02, "mean_Å": 3.22}, "W": {"count": 9, "shortest_Å": 3.01, "mean_Å": 3.29}}, "charge_e": 1.92, "volume_Å³": 13.0, "moment_μB": 0.0, "cell's_moment_μB": 0.4}, "jump_Å": 2.67, "neighbours_left_behind": 8, "other_atoms_that_moved_over_1_Å": [], "band": [[0.0, 0.0], [0.1, 0.11], [0.5, 0.57], [1.1, 1.04], [2.0, -0.06], [2.6, -1.01], [2.7, -1.22], [2.7, -1.45]], "other_bands'_tops_eV": ["1.04"], "moved_with_spin": false, "rise_in_the_cell's_pressure_from_start_to_top_GPa": 0.09, "estimated_change_at_a_relaxed_volume_eV": {"barrier": -0.01}}}, {"hop": 4, "cell": 3, "between_sites_of": "W", "no_binding": "The guest's places with and without the vacancy are 1.2 Å apart, so the difference between two sites might count as binding.", "barrier_eV": {"r²SCAN": 0.17, "PBEsol": 0.28, "RPBE": 0.1}, "end_over_start_eV": {"r²SCAN": -0.73, "PBEsol": -0.48, "RPBE": -0.68}, "substitution_energy_eV": {"r²SCAN": -1.37, "PBEsol": -1.29, "RPBE": -1.22}, "log10_of_the_hop's_rate_per_s": {"100 °C": {"r²SCAN": 10.6, "PBEsol": 9.1, "RPBE": 11.5, "spread": 2.4}, "400 °C": {"r²SCAN": 11.9, "PBEsol": 11.0, "RPBE": 12.4, "spread": 1.4}}, "in_r²SCAN": {"with_no_vacancy": {"distance_from_the_site_Å": 0.7, "neighbours": {"N": {"count": 4, "shortest_Å": 2.15, "mean_Å": 2.41}, "Si": {"count": 3, "shortest_Å": 2.91, "mean_Å": 3.09}, "W": {"count": 8, "shortest_Å": 2.8, "mean_Å": 3.28}}, "charge_e": 1.78, "volume_Å³": 13.4, "moment_μB": 0.0}, "at_the_start": {"neighbours": {"N": {"count": 5, "shortest_Å": 2.13, "mean_Å": 2.31}, "Si": {"count": 5, "shortest_Å": 2.9, "mean_Å": 3.19}, "W": {"count": 4, "shortest_Å": 3.04, "mean_Å": 3.38}}, "charge_e": 2.02, "volume_Å³": 13.3, "moment_μB": 0.0, "atoms_near": "N -0.32 2.03 0.57; N 1.52 -1.58 -0.18; N -0.68 -1.51 1.61; N -0.66 0.13 -2.23; N 2.19 1.20 0.62; Si 1.25 2.57 0.48; W 0.53 -2.92 0.67; W -2.26 -0.34 2.22; Si 2.68 -1.13 -1.37; Si -1.73 -2.74 -0.17; Si -1.80 2.70 0.32; Si 0.24 -0.98 -3.16; W -2.61 0.65 -2.11; N 1.93 -0.75 -2.85"}, "at_the_top": {"neighbours": {"N": {"count": 6, "shortest_Å": 2.14, "mean_Å": 2.46}, "Si": {"count": 3, "shortest_Å": 2.79, "mean_Å": 3.17}, "W": {"count": 4, "shortest_Å": 3.03, "mean_Å": 3.47}}, "charge_e": 2.02, "volume_Å³": 13.6, "moment_μB": 0.0, "atoms_near": "N -0.55 2.04 -0.36; N 1.19 -1.64 -0.83; N -1.03 -1.70 1.04; N 1.96 1.19 -0.12; Si 1.01 2.58 -0.26; N -0.88 0.04 -2.71; W 0.25 -3.02 0.00; N 1.06 -0.47 2.83; W -2.54 -0.39 1.78; Si 2.41 -1.17 -1.96; Si -2.04 2.69 -0.27; Si -1.98 -2.75 -0.88"}, "moving_most_across_the_top": "the guest", "at_the_end": {"neighbours": {"N": {"count": 7, "shortest_Å": 2.22, "mean_Å": 2.47}, "Si": {"count": 3, "shortest_Å": 2.81, "mean_Å": 3.1}, "W": {"count": 6, "shortest_Å": 3.05, "mean_Å": 3.44}}, "charge_e": 2.02, "volume_Å³": 12.7, "moment_μB": 0.0, "cell's_moment_μB": 0.5}, "jump_Å": 1.72, "neighbours_left_behind": 6, "other_atoms_that_moved_over_1_Å": [], "band": [[0.0, 0.0], [0.0, 0.04], [0.0, -0.01], [0.6, 0.17], [1.3, -0.24], [1.6, -0.6], [1.7, -0.72]], "band's_warnings": ["neb_end_point"], "moved_with_spin": false, "rise_in_the_cell's_pressure_from_start_to_top_GPa": 0.9, "estimated_change_at_a_relaxed_volume_eV": {"barrier": -0.06}}}], "run_times": ["r²SCAN relaxations and elastic bands in our DFT code, for a hop into a vacancy, 4 runs (111 atoms): 37 to 59 s each on one H200.", "searches for lower electronic states, and single points in r²SCAN, PBEsol and RPBE, in our DFT code, 6 runs (111 to 112 atoms): 36 to 115 s each on one H200.", "a search for paths on the learned potential PET-MAD-S 1.6, 4 runs (111 atoms): 71 to 939 s each on 4 vCPUs (AMD EPYC).", "r²SCAN relaxations and elastic bands in our DFT code, for a hop into a vacancy, 4 runs (111 atoms): 20 to 58 s each on one H100.", "searches for lower electronic states, and single points in r²SCAN, PBEsol and RPBE, in our DFT code, 10 runs (111 to 112 atoms): 29 to 106 s each on one H100.", "r²SCAN relaxations in our DFT code, of a guest on the host's site, 4 runs (112 atoms): 187 to 234 s each on 8 vCPUs (AMD EPYC 9755).", "r²SCAN relaxation of an element's crystal in our DFT code, 2 runs (1 to 2 atoms): 9 to 22 s each on 8 vCPUs (AMD EPYC).", "PBEsol relaxation of an element's crystal in our DFT code, 2 runs (1 to 2 atoms): 7 to 14 s each on 8 vCPUs (AMD EPYC).", "RPBE relaxation of an element's crystal in our DFT code, 2 runs (1 to 2 atoms): 8 to 13 s each on 8 vCPUs (AMD EPYC)."]}